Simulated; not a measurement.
{"formula": "Rb2K5Au3O2", "space_group": "I4/mmm", "property": "relaxed structure and formation energy", "method": {"name": "r²SCAN", "program": "our DFT code", "known_error": "On alloys and other crystals with few anions or none in our tests, it missed measured formation enthalpies by 0.05 eV per atom and volumes by 1.5% on average. Its competing phases and elements may have used any of our builds. Put on one zero, their energies agreed within 0.13 meV per atom in nine of ten, but about one magnetic run in fifty ended in another state."}, "notes": ["A learned potential took the relaxation's first steps, and DFT finished it. No distortion of lower symmetry was looked for, except any that an order of spins or orbitals brings, so the crystal may be unstable against one.", "The values with spin–orbit coupling rest on a further run, with no atom moved. All the others leave it out. In our tests on six compounds, our DFT code and VASP differed by 0.01 eV per atom on average in the coupling's effect on the formation energy.", "The hull is built from a list of measured and predicted phases of these elements, in the same method. Most of those were relaxed by a learned potential and then loosely by DFT, which in a few left the potential's cell as it was.", "In our tests the cohesive energies of 22 transition metals missed by 0.4 eV per atom on average, and a compound carries its elements' errors in proportion.", "A label such as K1 counts that element's sites, in the structure's order.", "The formation energy is relative to bcc Rb, bcc K, fcc Au and O₂ molecules.", "Our list of phases has no other structure of this formula, so none was compared.", "In an intermetallic compound, boride, carbide or silicide of a transition metal, the gap in r²SCAN can be too wide as well as too narrow."], "structure": {"cell": {"a": 5.225, "c": 27.674}, "sites": [["Rb", "4e", 0, 0, 0.1919], ["K", "2a", 0, 0, 0], ["K", "8g", 0, 0.5, 0.0934], ["Au", "2b", 0, 0, 0.5], ["Au", "4e", 0, 0, 0.3205], ["O", "4e", 0, 0, 0.095]], "relaxed_in": "r²SCAN", "before_relaxation": {"source": "a calculated one from the Alexandria database", "space_group": "I4/mmm", "cell": {"a": 5.317, "c": 28.341}, "sites": [["Rb", "4e", 0, 0, 0.191], ["K", "2a", 0, 0, 0], ["K", "8g", 0, 0.5, 0.0935], ["Au", "2b", 0, 0, 0.5], ["Au", "4e", 0, 0, 0.3195], ["O", "4e", 0, 0, 0.0948]]}}, "values": {"formation_energy_eV_per_atom": -0.733, "energy_above_hull_meV_per_atom": 15, "cohesive_energy_eV_per_atom": 2.54, "band_gap_eV": 0.79, "gap_is_direct": false, "least_direct_gap_eV": 0.86, "density_g_per_cm3": 4.35, "volume_Å3_per_atom": 31.48, "magnetic_order": "none", "formation_energy_with_spin_orbit_eV_per_atom": -0.7, "band_gap_with_spin_orbit_eV": 0.73, "least_direct_gap_with_spin_orbit_eV": 0.81, "dimensions_of_bonding": 3, "is_polar": false, "nearest_neighbours_Å": {"K–O": 2.61, "Rb–O": 2.68, "K–Au": 3.54}, "neighbours": {"Rb": "1 O at 2.68 Å and 5 Au (1 at 3.56 and 4 at 3.71 Å)", "K1": "2 O at 2.63 Å (180° apart), 8 K at 3.67 Å and 4 Au at 3.69 Å", "K2": "2 O at 2.61 Å (178° apart), 4 Au (2 at 3.54 and 2 at 3.67 Å) and 6 K (2 at 3.67 and 4 at 3.69 Å)", "Au1": "12 K (8 at 3.67 and 4 at 3.69 Å) [cuboctahedron]", "Au2": "4 K at 3.54 Å and 5 Rb (1 at 3.56 and 4 at 3.71 Å)", "O": "5 K (4 at 2.61 and 1 at 2.63 Å) and 1 Rb at 2.68 Å [OK₅Rb octahedron]"}, "shortest_distances_of_other_pairs_Å": {"Rb–K": 3.78}, "lowest_mixture_of_other_formulas": [{"formula": "K2O", "space_group": "Fm-3m", "share_of_atoms": 0.5, "formation_energy_eV_per_atom": -1.167, "structure_is_from": "the Materials Project"}, {"formula": "RbAu", "space_group": "Cmcm", "share_of_atoms": 0.333, "formation_energy_eV_per_atom": -0.326, "structure_is_from": "Alexandria"}, {"formula": "KAu", "space_group": "Cmcm", "share_of_atoms": 0.167, "formation_energy_eV_per_atom": -0.336, "structure_is_from": "Alexandria"}], "energy_above_that_mixture_meV_per_atom": 15}, "notes_on_the_results": {"notes": ["The RbAu in the mixture lies 24 meV per atom below a measured form, which is in space group Pm-3m (COD 1517938).", "The relaxed crystal is itself among the listed phases, one from Alexandria.", "No moments survive from a start with parallel spins.", "The band gap is indirect, from the zone-boundary point k = (0, 0, 1) to the zone-boundary point k = (0.5, 0, 0.5). The least direct gap lies at the zone-boundary point k = (0.5, 0, 0.5). Here k is in the reciprocal axes of the conventional cell."]}, "run_times": {"relaxation_and_ground_state": ["The learned potential PET-MAD, first guess at the structure, which DFT may not use (12 atoms): 12 s on 4 vCPUs (Intel Xeon).", "Our DFT code, r²SCAN single point, 3 runs (12 atoms): from 7 s (49 k-points) to 13 s (25 k-points, spin-polarised) on 4 vCPUs, summing to 31 s.", "Our DFT code, r²SCAN relaxation (12 atoms, 25 k-points, 4 steps): 13 s on 4 vCPUs (Intel Xeon).", "Our DFT code, r²SCAN single point with band energies (12 atoms, 72 k-points, bands at 52 k-points): 29 s on 16 vCPUs (Intel Xeon).", "Our DFT code, r²SCAN single point with band energies, 2 runs (12 atoms, 72 k-points, bands at 24 k-points): 15 to 23 s each on 4 vCPUs (Intel Xeon).", "Our DFT code, r²SCAN+SOC single point with band energies (12 atoms, 49 k-points, bands at 8 k-points): 5 s on 16 vCPUs (AMD EPYC).", "Together these used 15 vCPU-minutes."]}}